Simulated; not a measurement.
{"formula": "Sr2NiIrGa4", "space_group": "Amm2", "property": "electric field gradients and quadrupole couplings", "method": {"name": "r²SCAN", "program": "our DFT code", "known_error": "These runs use's own PAW data, which differ from the ground state's."}, "notes": ["The gradients are for atoms at rest. Vzz is the tensor's principal value of largest size. A coupling is the size of eQVzz/h, for the isotope's tabulated quadrupole moment Q (Stone, IAEA, INDC(NDS)-0833, 2021). A site's number counts its element's sites in the structure's order.", "Spin–orbit coupling is left out, which can move the gradients at and beside Ir. In our tests it moved some heavy elements' by next to nothing, and Bi's in Bi₂Se₃ by over half."], "caution": "Some of these results are doubtful; see the notes after them.", "structure": {"cell": {"a": 7.201, "b": 4.097, "c": 11.262}, "sites": [["Sr", "2a", 0, 0, 0], ["Sr", "2b", 0.5, 0, 0.1023], ["Ni", "2a", 0, 0, 0.2677], ["Ir", "2b", 0.5, 0, 0.831], ["Ga", "4c", 0.1825, 0, 0.7249], ["Ga", "4c", 0.2989, 0, 0.3707]], "relaxed_in": "r²SCAN", "starting_structure": "a calculated one from the Open Quantum Materials Database"}, "values": {"sites": {"Sr1": {"Vzz_1e21_V_per_m2": -6.03, "asymmetry": 0.97, "isotope": "87Sr", "quadrupole_coupling_size_MHz": 44.5, "highest_NQR_line_MHz": 6.82}, "Sr2": {"Vzz_1e21_V_per_m2": -8.06, "asymmetry": 0.59, "isotope": "87Sr", "quadrupole_coupling_size_MHz": 59.4, "highest_NQR_line_MHz": 9.62}, "Ni": {"Vzz_1e21_V_per_m2": -2.36, "asymmetry": 0.86, "isotope": "61Ni", "quadrupole_coupling_size_MHz": 9.24, "highest_NQR_line_MHz": 5.16}, "Ir": {"Vzz_1e21_V_per_m2": 19.0, "asymmetry": 0.27, "Vzz_axis": "along c", "isotope": "191Ir", "quadrupole_coupling_size_MHz": 376, "highest_NQR_line_MHz": 190}, "Ga1": {"Vzz_1e21_V_per_m2": 7.91, "asymmetry": 0.13, "isotope": "69Ga", "quadrupole_coupling_size_MHz": 32.7, "highest_NQR_line_MHz": 16.4}, "Ga2": {"Vzz_1e21_V_per_m2": 8.99, "asymmetry": 0.17, "isotope": "69Ga", "quadrupole_coupling_size_MHz": 37.2, "highest_NQR_line_MHz": 18.7}}}, "ground_state": {"method": "r²SCAN", "program": "our DFT code", "energy_above_hull_meV_per_atom": 31, "magnetic_order": "none"}, "notes_on_the_results": {"notes": ["By Löwdin's projections in our DFT code, Ir's d orbitals hold 8.17 electrons, and dxy + dx²−y² − (dxz + dyz)/2 − dz² is −0.14, with z along the axis of Vzz. These counts move charge from anions to cations, so they compare only between sites with like neighbours, and to about 0.03 electron. A positive imbalance makes Vzz more positive, but uneven p orbitals, which aren't counted, often outweigh it.", "The gradient at Ir is less sure than the known error says.", "The gradient at Ni is less sure than the known error says. In our repeats of gradients over 0.3 × 10²¹ V/m² that passed our other checks, our DFT code's and VASP's sizes differed by over a quarter at 17 of 48 sites of Ni, against 4% of the sites of most other elements.", "At Sr1, Sr2, Ni, Ga1 and Ga2, a coarser mesh of k-points may change the gradient by up to a quarter, or by 0.04 × 10²¹ V/m² where it is small.", "Where the asymmetry is near 1, Vzz's sign and axis say little."]}, "run_times": {"this_property": ["Our DFT code, r²SCAN single point with electric field gradients (8 atoms, 2,400 k-points): 97 s on 4 vCPUs (Intel Xeon).", "Our DFT code, r²SCAN single point with electric field gradients on a coarser k-mesh as a check (8 atoms, 1,152 k-points): 6.7 min on 4 vCPUs (Intel Xeon).", "Our DFT code, r²SCAN single point (8 atoms, 540 k-points): 45 s on 4 vCPUs (AMD EPYC).", "Together these used 36 vCPU-minutes."]}}